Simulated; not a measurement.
{"formula": "Y8P3Se4S", "space_group": "R-3m", "property": "optical response and colour of a metal", "method": {"name": "r²SCAN", "program": "dft", "known_error": "In our tests on 21 metals, its reflectance near 633 nm missed the measured one by 4 percentage points in the median, but by 19 to 28 in copper, TiN and AuAl₂, and in an earlier test by 38 in VN."}, "notes": ["The spectrum is that of independent particles, without local fields or spin–orbit coupling. The free electrons' damping isn't calculated, but taken as 0.1 eV. The transitions between bands are smeared by 0.1 eV, and their lifetimes, which would smooth peaks and dips, are left out.", "A reflectance is a flat surface's at normal incidence, and the colour is that of its mirror reflection in daylight. They and ε are means over polarisations. The film is free-standing and has that mean ε, and the sunlight is AM1.5G. The sphere is far smaller than the wavelength, and a value for a range is a mean over photon energy. The dip is the lowest clear local minimum from 390 to 750 nm, and its place is only rough.", "The lowest plasmon is taken as the first energy at which ε₁ rises through zero with an ε₂ under 2, or under 5 if that zero is sharp. The strongest peak of energy loss can lie far higher."], "structure": {"cell": {"a": 8.018, "c": 20.042}, "sites": [["Y", "6c", 0, 0, 0.2424], ["Y", "18h", 0.1645, 0.8355, 0.0908], ["P", "9d", 0.5, 0, 0.5], ["Se", "3a", 0, 0, 0], ["Se", "9e", 0.5, 0, 0], ["S", "3b", 0, 0, 0.5]], "relaxed_in": "r²SCAN", "starting_structure": "a calculated one from the Alexandria database"}, "values": {"unscreened_plasma_energy_of_free_electrons_eV": 3.92, "least_unscreened_plasma_energy_over_polarisations_eV": 3.29, "polarisation_of_plasmon_and_onset": "across c", "lowest_plasmon_eV": 2.05, "interband_onset_eV": null, "width_of_clear_window_above_plasmon_eV": 0.0, "reflectance_percent": {"450 nm": 19, "550 nm": 9, "633 nm": 35, "650 nm": 42}, "permittivity_at_633_nm": {"ε1": -0.76, "ε2": 2.5}, "dip_in_reflectance": {"wavelength_nm": 550, "reflectance_percent": 9}, "interband_ε2": {"0.5 eV": 28, "0.75 eV": 6.4, "1 eV": 4.3, "1.25 eV": 12, "1.5 eV": 5.3, "2 eV": 2.2, "3 eV": 3.8, "5 eV": 7.6}, "plasmonic_quality_−ε1/ε2_at_633_nm": 0.3, "colour_CIELAB": {"L*": 45, "a*": 29, "b*": -10, "C*": 31}, "sunlight_absorbed_by_an_opaque_piece_percent": 50, "daylight_through_a_10_nm_film_percent": 80, "width_of_hyperbolic_range_eV": 0.18, "absorption_of_a_small_sphere_in_water_um2_per_um3": {"400 to 700 nm": 19, "700 to 1350 nm": 19}, "mean_interband_ε2_from_800_to_2500_nm": 8.8}, "ground_state": {"method": "r²SCAN", "program": "dft", "energy_above_hull_meV_per_atom": 0, "magnetic_order": "none"}, "notes_on_the_results": {"notes": ["The free electrons' plasma energy is 3.92 eV (4.2 across c and 3.3 along c). The plasmon is given for light polarised across c, where the crystal conducts best. With the transitions between bands, the lowest plasmon lies at 2.05 eV, where that polarisation's ε₁ rises through zero and ε₂, with the free electrons' part, is 1.4. By axis, the lowest plasmons are: 2.05 eV across c and 0.86 eV along c.", "Up to 8 eV, the mean ε₂ of the transitions between bands has local peaks of 12 at 1.2 eV and 8.6 at 5.4 eV. For light polarised across c, the ε₂ of the transitions between bands is already over 1 at 0.3 eV, the lowest energy that is looked at, so no onset is given. It is over 1 at the plasmon, so no clear window, in which it would stay under 1, opens there.", "At 633 nm, depending on the polarisation, it reflects 36% across c and 32% along c, a contrast of 4 points.", "Between 0.5 and 5 eV, a small sphere of it in water absorbs with its most prominent peak at 1.75 eV, where its cross-section for each volume is 76 μm² per μm³ and ε is −3.2 + 1.8i for the polarisation that absorbs most. The sphere's plasmon needs ε₁ near −3.5 and a small ε₂.", "From 0.92 eV to 1.10 eV the crystal is hyperbolic: ε₁ is negative for one polarisation and positive for another, and in both larger in size than ε₂. The loss matters least at 1.00 eV, where ε is −23 + 5.7i across c and 11 + 6.2i along c. Its lower end is set by the positive ε₁, and just beyond it ε is 3.6 + 3.7i along c. Its upper end is set by the positive ε₁, and just beyond it ε is 16 + 17i along c."]}, "run_times": {"this_property": ["r²SCAN single point with independent-particle optics (16 atoms, 196 k-points, 232 bands, k·p interpolation between the k-points): 3.2 min on 4 vCPUs (AMD EPYC)."]}}